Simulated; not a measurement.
{"material": "amorphous SiO₂/largely crystalline HfO₂ with an oxide layer of Mg, at 3.6×10¹⁴ cations/cm²", "family": "thinner and thicker dipole layers between amorphous silica and largely crystalline hafnia", "design": {"dopant": "Mg", "codopant": null, "share": 50, "cations": 4}, "added_cations_1e14_per_cm2": {"Mg": 3.63}, "method": "Learned potentials made this structure. NEP89 quenched the two films, and PET-MAD relaxed them, and then, with every mass set to 25 u, melted the middle of the stack at 5000 K, held it at 3200 K for 4.5 ps, cooled it to 1400 K in 9 ps and then to 100 K, and relaxed it. r²SCAN at 500 eV (PAW, Γ point, dipole correction) then relaxed it for up to 12 steps, towards 0.12 eV/Å. Atoms tagged 0 stayed where the potentials put them, and those tagged 2 moved as one body. The undoped stacks' and crystalline oxides' values were calculated beforehand in the DFT code, with the same PAW files. A threshold shift is the vacuum step of a blank, which is the same stack with a layer of HfO₂, less this stack's. The blank's layer has as many cations as this one. What HSE06 adds to the blank is taken from a blank with eight. No cell was tested for whether bonds still join the silica to the hafnia.", "check_against_measurements": "At this dose the method failed its check. With La, Al and Y, mean shifts from the blank were 0.165 V off, where predicting no shift gives 0.166, though the three came out in the measured order. From the stack with no layer, which wasn't the check's zero, they were 0.05 V off. The measured values were interpolated or scaled from other doses, and the other elements and quantities are unchecked at this one. Measured with Mg alone, in other stacks: −0.2 V (Ritzenthaler et al., ICICDT 2015) and −0.5 V (Sato et al., VLSI Symposium 2008), both at unknown doses.", "limits": "There is no silicon channel, gate metal or fixed charge, and the layer was put at the interface by hand. The potentials have no explicit long-range electrostatics. PET-MAD's energies favour large dipoles more than r²SCAN's do, so it probably exaggerates differences between layers. The slab's free faces can set its gap. The melt's height is fixed by an assumed volume for each oxide, which the added thickness mostly repeats.", "note": "This is one small glass. Its step scatters from glass to glass by 0.6 to 1.2 V, depending on the layer, so only the mean of many is a prediction. A state's shares are as the DFT code divides it among the atoms, and another division would give other shares.", "zero_of_the_shifts": "The blank only adds HfO₂ to HfO₂, which should shift nothing, yet its vacuum step lies 0.21 ± 0.05 V from that of the stack with no layer, for an unknown cause. So the zero of these shifts is unsure by about that much, and those from the blank were mostly more negative than the measured ones.", "threshold_shift_of_all_cells_V": {"mean": -0.235, "standard_error": 0.078, "cells": 127, "mean_from_the_stack_with_no_layer": -0.021}, "r2SCAN": {"vacuum_step_hafnia_less_silica_eV": -1.633, "slab_gap_eV": 4.243, "highest_filled_state_shares": {"O": 0.95, "Si": 0.04, "Hf": 0.0, "Mg": 0.02}, "lowest_empty_state_shares": {"O": 0.49, "Si": 0.02, "Hf": 0.47, "Mg": 0.02}, "threshold_shift_V": -0.209, "largest_force_left_eV_per_angstrom": 0.085, "dopants": {"Mg": {"effective_coordination_number": 3.65, "oxygen_bond_angstrom": 1.999, "share_of_its_oxygens_on_Si": 0.64, "share_of_its_oxygens_on_Hf": 0.45}}, "Si_O_Si_bridges": 43, "oxygens_on_one_Si": 10, "O_O_bonds": 0}, "structure_from_the_learned_potentials": {"cell_angstrom": [10.5, 10.5, 27.0], "elements": "O Si O Si O O O Si Si Si Si O O O O O O O Si O O O O O O O O Si Si O O O Si Si Si Si O O O O O Si O Si Si O O Si O O O Si Si Si O O Si O O O O O O O O O O Si Si O O Si O O O Hf Hf O O O O Hf Hf O O Hf O O O Hf Hf O Hf O O O O O O Hf Hf Hf O Hf Hf O O O O O O O O O Hf Hf Hf O O O O Hf Hf O O O Hf O O Hf O Hf Hf O Hf O O O O Hf O O O O O Mg Mg O Mg Mg O O", "tags": "00011100100010000111001100100010110000110000111000011111110011111011111012211122112222122111112111222211121111111112222122222211112121212212222211111111", "positions_angstrom": [[5.39, 8.342, 5.79], [2.246, 3.444, 5.874], [2.34, 6.485, 7.858], [2.459, 8.988, 11.434], [9.029, 5.134, 10.606], [8.157, 1.762, 12.733], [1.194, 2.421, 5.156], [0.856, 8.887, 6.373], [7.876, 4.179, 10.01], [4.861, 2.137, 6.489], [2.404, 6.354, 6.229], [0.125, 1.775, 7.482], [9.741, 8.828, 10.383], [1.341, 10.381, 5.935], [5.27, 7.155, 8.106], [6.27, 3.005, 6.501], [5.158, 4.375, 8.349], [2.985, 3.886, 9.673], [1.477, 1.312, 11.065], [0.514, 7.744, 14.642], [3.773, 2.955, 5.582], [7.704, 4.504, 8.384], [9.14, 8.928, 13.119], [3.978, 4.566, 11.936], [3.962, 6.274, 5.86], [1.108, 8.76, 7.97], [2.417, 8.054, 10.119], [6.443, 4.4, 7.353], [5.823, 9.786, 6.404], [7.312, 9.922, 5.815], [8.076, 0.16, 10.528], [1.628, 7.661, 5.634], [7.034, 6.01, 14.404], [5.38, 3.653, 11.698], [0.986, 2.712, 8.462], [5.941, 8.342, 8.961], [6.418, 5.698, 6.361], [5.719, 9.681, 8.033], [2.517, 0.089, 11.18], [1.043, 8.956, 12.255], [4.353, 1.982, 8.04], [0.433, 1.247, 5.978], [5.031, 0.62, 5.93], [8.786, 10.09, 6.368], [10.081, 8.284, 11.897], [5.314, 8.398, 10.406], [3.46, 8.52, 12.61], [1.553, 7.498, 8.872], [9.752, 8.802, 6.105], [9.444, 0.815, 5.516], [1.853, 4.984, 5.539], [2.615, 4.019, 11.235], [0.068, 5.178, 10.156], [8.742, 1.446, 11.264], [10.396, 1.239, 11.429], [2.229, 2.549, 11.926], [9.467, 8.277, 14.57], [5.009, 2.616, 10.481], [0.121, 3.906, 9.109], [8.699, 10.322, 7.983], [7.576, 8.278, 9.127], [6.599, 4.495, 11.008], [5.604, 2.942, 13.112], [0.362, 6.563, 9.413], [1.603, 1.7, 9.525], [2.088, 3.343, 7.473], [1.251, 4.895, 11.319], [8.552, 9.53, 9.45], [4.354, 3.189, 9.1], [8.359, 2.65, 10.237], [8.854, 9.224, 15.828], [5.295, 6.881, 6.504], [8.759, 0.534, 17.924], [7.715, 0.605, 21.839], [7.386, 9.355, 20.026], [4.682, 5.748, 17.699], [7.298, 2.682, 14.275], [0.778, 7.647, 18.214], [10.155, 0.61, 21.788], [4.858, 9.361, 19.83], [3.576, 0.595, 17.672], [2.019, 4.192, 16.365], [1.024, 4.105, 20.315], [2.464, 4.103, 21.841], [4.905, 7.609, 21.788], [8.86, 5.855, 21.415], [8.784, 4.116, 17.484], [7.714, 4.105, 21.844], [2.137, 2.355, 20.027], [9.819, 2.405, 17.646], [7.283, 0.582, 16.588], [1.001, 9.473, 16.374], [7.278, 7.751, 16.613], [6.025, 2.033, 15.879], [2.465, 0.604, 21.841], [0.769, 2.417, 16.282], [3.268, 5.917, 16.178], [0.751, 0.644, 18.197], [7.387, 2.356, 20.028], [3.609, 5.854, 21.416], [3.61, 9.353, 21.415], [6.274, 4.106, 20.316], [10.211, 6.732, 12.203], [9.888, 5.681, 17.807], [10.075, 9.411, 17.747], [2.137, 9.355, 20.026], [8.36, 7.014, 14.853], [6.002, 7.56, 18.15], [7.721, 4.573, 14.245], [0.756, 4.092, 18.207], [3.33, 2.55, 15.953], [5.93, 4.119, 18.121], [6.192, 6.641, 13.258], [3.467, 4.103, 17.907], [4.74, 2.465, 17.574], [1.023, 0.605, 20.316], [8.86, 2.355, 21.416], [10.155, 4.11, 21.785], [10.109, 2.362, 19.831], [8.813, 7.5, 17.796], [7.715, 7.605, 21.84], [1.024, 7.605, 20.313], [8.86, 9.355, 21.415], [2.464, 7.603, 21.839], [10.108, 9.364, 19.829], [10.108, 5.864, 19.83], [4.534, 9.3, 17.622], [3.371, 8.95, 15.885], [8.565, 1.875, 15.695], [2.033, 7.53, 16.61], [2.137, 5.853, 20.026], [2.016, 0.797, 16.374], [6.274, 7.605, 20.315], [6.043, 0.718, 18.171], [6.274, 0.604, 20.314], [6.164, 9.386, 16.249], [7.387, 5.854, 20.029], [10.156, 7.61, 21.786], [3.484, 7.602, 18.06], [3.61, 2.354, 21.417], [4.859, 2.36, 19.832], [4.904, 4.109, 21.788], [4.905, 0.606, 21.787], [4.858, 5.863, 19.831], [6.27, 6.134, 15.906], [2.282, 9.261, 14.112], [2.712, 2.518, 13.966], [2.186, 0.666, 14.389], [0.722, 5.787, 13.607], [5.154, 7.684, 12.107], [1.806, 4.272, 14.309], [0.66, 5.826, 16.287]]}, "structure_after_r2SCAN": {"cell_angstrom": [10.5, 10.5, 27.0], "elements": "O Si O Si O O O Si Si Si Si O O O O O O O Si O O O O O O O O Si Si O O O Si Si Si Si O O O O O Si O Si Si O O Si O O O Si Si Si O O Si O O O O O O O O O O Si Si O O Si O O O Hf Hf O O O O Hf Hf O O Hf O O O Hf Hf O Hf O O O O O O Hf Hf Hf O Hf Hf O O O O O O O O O Hf Hf Hf O O O O Hf Hf O O O Hf O O Hf O Hf Hf O Hf O O O O Hf O O O O O Mg Mg O Mg Mg O O", "tags": "00011100100010000111001100100010110000110000111000011111110011111011111012211122112222122111112111222211121111111112222122222211112121212212222211111111", "positions_angstrom": [[5.39, 8.342, 5.79], [2.246, 3.444, 5.874], [2.34, 6.485, 7.858], [2.467, 9.016, 11.392], [9.03, 5.148, 10.598], [8.183, 1.744, 12.733], [1.194, 2.421, 5.156], [0.856, 8.887, 6.373], [7.877, 4.196, 10.001], [4.861, 2.137, 6.489], [2.404, 6.354, 6.229], [0.125, 1.775, 7.482], [9.773, 8.852, 10.295], [1.341, 10.381, 5.935], [5.27, 7.155, 8.106], [6.27, 3.005, 6.501], [5.158, 4.375, 8.349], [2.981, 3.905, 9.652], [1.491, 1.323, 11.041], [0.467, 7.864, 14.536], [3.773, 2.955, 5.582], [7.704, 4.504, 8.384], [9.105, 9.012, 12.983], [3.968, 4.626, 11.9], [3.962, 6.274, 5.86], [1.108, 8.76, 7.97], [2.426, 8.044, 10.11], [6.443, 4.4, 7.353], [5.823, 9.786, 6.404], [7.312, 9.922, 5.815], [8.081, 0.164, 10.523], [1.628, 7.661, 5.634], [7.058, 6.04, 14.272], [5.374, 3.731, 11.654], [0.986, 2.712, 8.462], [5.941, 8.342, 8.961], [6.418, 5.698, 6.361], [5.719, 9.681, 8.033], [2.554, 0.116, 11.152], [1.027, 9.016, 12.172], [4.353, 1.982, 8.04], [0.433, 1.247, 5.978], [5.031, 0.62, 5.93], [8.786, 10.09, 6.368], [10.077, 8.328, 11.812], [5.287, 8.427, 10.39], [3.422, 8.528, 12.592], [1.553, 7.498, 8.872], [9.752, 8.802, 6.105], [9.444, 0.815, 5.516], [1.853, 4.984, 5.539], [2.607, 4.066, 11.206], [0.062, 5.19, 10.134], [8.754, 1.448, 11.253], [10.409, 1.252, 11.398], [2.226, 2.585, 11.874], [9.418, 8.375, 14.437], [5.0, 2.648, 10.484], [0.121, 3.906, 9.109], [8.699, 10.322, 7.983], [7.57, 8.279, 9.138], [6.585, 4.558, 10.951], [5.64, 3.054, 13.072], [0.346, 6.572, 9.386], [1.625, 1.695, 9.501], [2.088, 3.343, 7.473], [1.245, 4.935, 11.288], [8.542, 9.541, 9.433], [4.348, 3.194, 9.091], [8.346, 2.67, 10.265], [8.793, 9.321, 15.678], [5.295, 6.881, 6.504], [8.676, 0.581, 17.808], [7.623, 0.682, 21.664], [7.294, 9.432, 19.85], [4.624, 5.814, 17.534], [7.319, 2.76, 14.191], [0.693, 7.7, 18.031], [10.063, 0.687, 21.613], [4.766, 9.439, 19.654], [3.51, 0.657, 17.517], [1.962, 4.263, 16.224], [0.932, 4.182, 20.139], [2.372, 4.181, 21.666], [4.813, 7.687, 21.612], [8.768, 5.932, 21.239], [8.712, 4.212, 17.356], [7.622, 4.182, 21.668], [2.045, 2.432, 19.851], [9.729, 2.482, 17.467], [7.226, 0.641, 16.459], [0.962, 9.554, 16.247], [7.211, 7.826, 16.448], [6.0, 2.101, 15.732], [2.372, 0.681, 21.665], [0.712, 2.512, 16.128], [3.219, 5.993, 16.02], [0.665, 0.742, 18.022], [7.295, 2.434, 19.852], [3.517, 5.932, 21.24], [3.518, 9.431, 21.239], [6.182, 4.184, 20.14], [10.193, 6.786, 12.159], [9.827, 5.766, 17.626], [10.004, 9.485, 17.584], [2.045, 9.432, 19.851], [8.33, 7.104, 14.707], [5.92, 7.632, 17.966], [7.816, 4.636, 14.136], [0.691, 4.197, 18.031], [3.28, 2.611, 15.808], [5.862, 4.191, 17.942], [6.197, 6.612, 13.114], [3.405, 4.173, 17.748], [4.686, 2.53, 17.406], [0.931, 0.682, 20.14], [8.768, 2.433, 21.241], [10.063, 4.188, 21.609], [10.017, 2.439, 19.655], [8.733, 7.583, 17.632], [7.623, 7.682, 21.665], [0.932, 7.682, 20.137], [8.768, 9.432, 21.24], [2.372, 7.681, 21.663], [10.016, 9.442, 19.654], [10.016, 5.941, 19.654], [4.465, 9.36, 17.45], [3.325, 9.002, 15.733], [8.551, 1.991, 15.669], [1.982, 7.594, 16.462], [2.045, 5.931, 19.851], [1.943, 0.886, 16.249], [6.182, 7.682, 20.139], [5.967, 0.788, 18.007], [6.181, 0.682, 20.139], [6.103, 9.459, 16.086], [7.295, 5.932, 19.853], [10.063, 7.687, 21.61], [3.399, 7.677, 17.917], [3.517, 2.431, 21.241], [4.767, 2.438, 19.657], [4.812, 4.186, 21.612], [4.813, 0.684, 21.611], [4.766, 5.941, 19.656], [6.262, 6.171, 15.748], [2.169, 9.328, 14.015], [2.634, 2.566, 13.869], [2.087, 0.73, 14.267], [0.643, 5.848, 13.6], [5.088, 7.676, 12.063], [1.763, 4.323, 14.18], [0.588, 5.89, 16.071]]}, "run_times": ["melt and quench of 2 cells with the learned potential PET-MAD, 64 runs (152 atoms): 2,771 to 5,399 s each on 4 vCPUs (AMD EPYC, Intel Xeon).", "r²SCAN relaxation, 128 runs (152 atoms): 72 to 537 s each on 16 vCPUs (AMD EPYC, Intel Xeon).", "HSE06 single point, 4 runs (152 atoms): 340 to 747 s each on 16 vCPUs (AMD EPYC, Intel Xeon)."]}